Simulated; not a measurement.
{"material": "amorphous SiO₂/largely crystalline HfO₂ with an oxide layer of 75% Rb and 25% U", "family": "dipole layers between amorphous silica and largely crystalline hafnia", "design": {"dopant": "Rb", "codopant": "U", "share": 25}, "added_cations_1e14_per_cm2": {"Rb": 5.44, "U": 1.81}, "method": "Learned potentials made this structure. NEP89 quenched the two films, and PET-MAD relaxed them, and then, with every mass set to 25 u, melted the middle of the stack at 5000 K, held it at 3200 K for 4.5 ps, cooled it to 1400 K in 9 ps and then to 100 K, and relaxed it. r²SCAN at 500 eV (PAW, Γ point, dipole correction) then relaxed it for up to 12 steps, towards 0.12 eV/Å. Atoms tagged 0 stayed where the potentials put them, and those tagged 2 moved as one body. The undoped stacks' and crystalline oxides' values were calculated beforehand in the DFT code, with the same PAW files. A threshold shift is the vacuum step of a blank, which is the same stack with a layer of HfO₂, less this stack's.", "check_against_measurements": "This method missed its check: for six elements, differences between mean shifts were 0.32 V off, where 0.25 was allowed and predicting no change gives 0.44. That supports a large change's direction, and not its size. The other quantities are unchecked. No measured shift was compared for Rb. No measured shift was compared for U.", "limits": "There is no silicon channel, gate metal or fixed charge, and the layer was put at the interface by hand. The potentials have no explicit long-range electrostatics. PET-MAD's energies favour large dipoles more than r²SCAN's do, so it probably exaggerates differences between layers. The slab's free faces can set its gap. The melt's height is fixed by an assumed volume for each oxide, which the added thickness mostly repeats.", "note": "This is one small glass. Its step scatters from glass to glass by 0.6 to 1.2 V, depending on the layer, so only the mean of many is a prediction. A state's shares are as the DFT code divides it among the atoms, and another division would give other shares.", "zero_of_the_shifts": "The blank only adds HfO₂ to HfO₂, which should shift nothing, yet its vacuum step lies 0.26 ± 0.05 V from that of the stack with no layer, for an unknown cause. So the zero of these shifts is unsure by about that much, and those from the blank were mostly more negative than the measured ones.", "threshold_shift_of_all_cells_V": {"mean": -1.321, "standard_error": 0.109, "cells": 113, "mean_from_the_stack_with_no_layer": -1.048}, "r2SCAN": {"vacuum_step_hafnia_less_silica_eV": -1.414, "slab_gap_eV": 1.134, "highest_filled_state_shares": {"O": 0.94, "Si": 0.05, "Hf": 0.0, "Rb": 0.01, "U": 0.0}, "lowest_empty_state_shares": {"O": 0.1, "Si": 0.0, "Hf": 0.0, "Rb": 0.0, "U": 0.9}, "threshold_shift_V": -0.509, "largest_force_left_eV_per_angstrom": 0.1, "dopants": {"Rb": {"effective_coordination_number": 5.29, "oxygen_bond_angstrom": 2.857, "share_of_its_oxygens_on_Si": 0.6, "share_of_its_oxygens_on_Hf": 0.32}, "U": {"effective_coordination_number": 4.31, "oxygen_bond_angstrom": 1.99, "share_of_its_oxygens_on_Si": 0.27, "share_of_its_oxygens_on_Hf": 0.55}}, "Si_O_Si_bridges": 45, "oxygens_on_one_Si": 6, "O_O_bonds": 0}, "structure_from_the_learned_potentials": {"cell_angstrom": [10.5, 10.5, 30.0], "elements": "O O O O O Si O Si O O O O Si O Si O Si O Si O O O O Si O Si Si Si O Si O O O Si O Si Si O Si Si O O Si O O Si O Si O O O O O O O Si Si O O O O Si O O O O O O Si O O Si O O O O Hf O Hf Hf Hf Hf O O O O O O O Hf O O O O O O Hf O Hf Hf O O O O O O Hf O O O O Hf O Hf O O O Hf O Hf O O O O Hf O O O O O Hf Hf Hf O O Hf Hf O O Hf O Hf Hf Hf Rb Rb O O Rb O U O O Rb O Rb O U Rb O O", "tags": "11101000101010011001111111101001000111111101001000110011101000000100001011211122222121222121112122121111212211212121222222112212221211111211211211111111111111111", "positions_angstrom": [[3.718, 2.153, 10.004], [2.391, 7.953, 10.28], [5.298, 3.204, 11.92], [7.817, 4.798, 8.215], [9.445, 5.87, 13.046], [1.522, 1.25, 6.464], [5.402, 3.393, 7.958], [4.64, 0.647, 6.595], [5.22, 0.217, 10.75], [2.52, 8.545, 5.644], [4.194, 4.651, 10.016], [1.077, 5.396, 6.945], [4.245, 0.685, 9.59], [9.558, 6.74, 8.176], [8.636, 4.002, 7.058], [9.367, 1.138, 9.554], [2.37, 8.3, 11.923], [3.071, 0.876, 6.35], [10.462, 2.067, 8.817], [3.651, 9.268, 12.23], [1.108, 9.289, 12.368], [7.643, 6.946, 9.828], [1.444, 1.429, 12.138], [8.534, 7.122, 13.614], [7.771, 4.105, 12.078], [0.548, 0.237, 12.8], [5.213, 9.566, 11.912], [1.106, 8.886, 6.361], [7.262, 6.549, 14.445], [4.436, 5.568, 5.963], [0.708, 10.421, 5.901], [0.763, 2.878, 9.983], [4.964, 9.688, 5.961], [10.241, 6.297, 6.756], [1.336, 2.779, 5.858], [6.844, 2.772, 12.401], [3.998, 3.371, 11.007], [7.472, 1.646, 11.375], [1.188, 2.9, 11.529], [8.563, 0.566, 10.855], [5.964, 6.527, 17.091], [9.441, 5.153, 10.376], [2.011, 4.146, 6.491], [9.566, 0.367, 12.125], [1.316, 8.785, 7.988], [4.153, 4.334, 8.442], [10.497, 3.69, 12.312], [5.995, 3.208, 6.433], [0.04, 7.7, 5.978], [4.352, 5.691, 7.583], [8.176, 7.906, 12.254], [0.522, 0.564, 14.409], [7.597, 3.036, 6.328], [9.241, 5.176, 6.089], [2.939, 10.275, 9.425], [9.26, 4.697, 11.931], [7.433, 8.183, 10.853], [9.753, 3.099, 7.799], [5.835, 8.239, 11.122], [5.626, 4.54, 5.569], [3.855, 8.33, 7.883], [4.02, 8.399, 6.253], [4.667, 7.1, 5.517], [5.421, 1.825, 5.829], [1.115, 1.322, 8.009], [7.968, 9.639, 10.363], [2.792, 3.655, 7.844], [5.012, 0.698, 8.179], [2.661, 8.774, 8.905], [3.067, 4.83, 5.449], [2.623, 3.646, 11.843], [8.626, 5.834, 9.144], [5.751, 8.156, 20.506], [10.207, 3.416, 15.514], [2.221, 1.905, 24.55], [4.041, 2.623, 18.844], [3.981, 9.269, 20.397], [7.6, 7.981, 18.688], [7.471, 8.303, 24.123], [2.22, 5.716, 23.028], [0.471, 8.304, 24.126], [0.471, 3.052, 24.125], [7.471, 6.83, 22.735], [9.191, 0.177, 20.837], [0.47, 9.554, 22.541], [2.177, 2.892, 20.555], [0.472, 1.581, 22.735], [5.722, 7.158, 24.549], [0.471, 4.304, 22.542], [5.621, 6.634, 19.083], [9.219, 9.597, 24.496], [3.884, 5.405, 18.939], [2.214, 5.415, 20.921], [3.845, 7.881, 18.84], [9.22, 1.905, 24.549], [9.28, 2.898, 20.457], [3.972, 8.303, 24.126], [7.47, 1.58, 22.735], [5.71, 1.457, 19.338], [5.72, 5.716, 23.027], [7.489, 5.454, 19.047], [5.72, 2.886, 20.755], [5.667, 5.408, 20.842], [0.554, 7.905, 18.816], [2.22, 7.156, 24.551], [9.231, 8.137, 20.615], [5.72, 0.467, 23.025], [9.221, 7.156, 24.55], [5.718, 0.168, 20.912], [2.207, 8.16, 20.769], [3.969, 4.302, 22.544], [0.465, 9.3, 20.411], [7.47, 9.554, 22.539], [2.216, 6.718, 19.361], [3.969, 9.553, 22.542], [2.116, 1.074, 16.912], [2.218, 9.598, 24.499], [2.22, 0.468, 23.026], [0.471, 6.831, 22.736], [9.221, 0.468, 23.024], [5.72, 1.907, 24.55], [5.72, 4.348, 24.501], [4.027, 0.15, 18.923], [9.28, 5.409, 20.876], [7.47, 3.052, 24.126], [3.971, 1.58, 22.736], [0.53, 5.417, 18.915], [3.97, 6.829, 22.739], [7.468, 4.303, 22.542], [2.218, 4.347, 24.502], [7.472, 4.035, 20.415], [9.221, 5.717, 23.026], [7.489, 9.269, 20.39], [0.474, 0.197, 18.967], [7.404, 0.172, 18.936], [2.3, 1.394, 19.155], [3.976, 4.028, 20.409], [9.22, 4.346, 24.499], [2.254, 0.19, 20.843], [9.132, 1.371, 19.083], [5.721, 9.598, 24.498], [0.479, 4.036, 20.368], [9.269, 6.651, 19.185], [3.971, 3.052, 24.126], [8.1, 0.254, 14.509], [5.024, 6.124, 12.816], [9.242, 8.058, 14.728], [8.971, 6.488, 17.013], [7.433, 3.986, 16.166], [6.491, 9.1, 16.071], [0.536, 1.977, 16.296], [0.578, 2.675, 18.477], [9.301, 1.212, 17.002], [4.475, 0.96, 14.678], [6.006, 9.95, 13.193], [1.208, 5.531, 14.465], [2.416, 7.01, 12.807], [7.552, 7.659, 16.401], [1.06, 8.833, 16.124], [7.361, 2.654, 18.814], [6.758, 2.486, 13.939]]}, "structure_after_r2SCAN": {"cell_angstrom": [10.5, 10.5, 30.0], "elements": "O O O O O Si O Si O O O O Si O Si O Si O Si O O O O Si O Si Si Si O Si O O O Si O Si Si O Si Si O O Si O O Si O Si O O O O O O O Si Si O O O O Si O O O O O O Si O O Si O O O O Hf O Hf Hf Hf Hf O O O O O O O Hf O O O O O O Hf O Hf Hf O O O O O O Hf O O O O Hf O Hf O O O Hf O Hf O O O O Hf O O O O O Hf Hf Hf O O Hf Hf O O Hf O Hf Hf Hf Rb Rb O O Rb O U O O Rb O Rb O U Rb O O", "tags": "11101000101010011001111111101001000111111101001000110011101000000100001011211122222121222121112122121111212211212121222222112212221211111211211211111111111111111", "positions_angstrom": [[3.739, 2.125, 10.003], [2.446, 7.849, 10.218], [5.333, 3.186, 11.903], [7.817, 4.798, 8.215], [9.568, 5.787, 12.885], [1.522, 1.25, 6.464], [5.402, 3.393, 7.958], [4.64, 0.647, 6.595], [5.176, 0.146, 10.775], [2.52, 8.545, 5.644], [4.175, 4.627, 10.026], [1.077, 5.396, 6.945], [4.245, 0.652, 9.592], [9.558, 6.74, 8.176], [8.636, 4.002, 7.058], [9.388, 1.109, 9.537], [2.344, 8.15, 11.852], [3.071, 0.876, 6.35], [10.462, 2.067, 8.817], [3.616, 9.107, 12.23], [1.049, 9.141, 12.115], [7.642, 6.904, 9.848], [1.45, 1.295, 12.005], [8.602, 6.955, 13.49], [7.819, 3.972, 12.117], [0.565, 0.077, 12.621], [5.161, 9.469, 11.905], [1.106, 8.886, 6.361], [7.345, 6.246, 14.238], [4.436, 5.568, 5.963], [0.708, 10.421, 5.901], [0.8, 2.886, 9.942], [4.964, 9.688, 5.961], [10.241, 6.297, 6.756], [1.336, 2.779, 5.858], [6.848, 2.649, 12.371], [4.02, 3.332, 11.008], [7.44, 1.578, 11.274], [1.221, 2.798, 11.478], [8.552, 0.515, 10.798], [6.163, 5.731, 16.842], [9.432, 5.048, 10.319], [2.011, 4.146, 6.491], [9.546, 0.298, 12.077], [1.316, 8.785, 7.988], [4.153, 4.334, 8.442], [10.496, 3.528, 12.267], [5.995, 3.208, 6.433], [0.04, 7.7, 5.978], [4.352, 5.691, 7.583], [8.202, 7.883, 12.24], [0.645, 0.243, 14.244], [7.597, 3.036, 6.328], [9.241, 5.176, 6.089], [2.922, 10.262, 9.447], [9.288, 4.563, 11.859], [7.423, 8.15, 10.847], [9.753, 3.099, 7.799], [5.824, 8.177, 11.094], [5.626, 4.54, 5.569], [3.855, 8.33, 7.883], [4.02, 8.399, 6.253], [4.667, 7.1, 5.517], [5.421, 1.825, 5.829], [1.115, 1.322, 8.009], [7.958, 9.588, 10.316], [2.792, 3.655, 7.844], [5.012, 0.698, 8.179], [2.661, 8.774, 8.905], [3.067, 4.83, 5.449], [2.636, 3.551, 11.864], [8.626, 5.834, 9.144], [5.959, 7.104, 20.297], [10.425, 2.842, 15.542], [2.457, 0.812, 24.294], [4.292, 1.607, 18.567], [4.204, 8.227, 20.147], [7.767, 6.989, 18.529], [7.707, 7.21, 23.867], [2.455, 4.623, 22.772], [0.707, 7.211, 23.87], [0.707, 1.959, 23.869], [7.707, 5.736, 22.479], [9.421, -0.884, 20.59], [0.706, 8.461, 22.285], [2.43, 1.842, 20.32], [0.707, 0.488, 22.479], [5.958, 6.065, 24.293], [0.707, 3.211, 22.286], [5.846, 5.634, 18.847], [9.455, 8.504, 24.24], [4.124, 4.381, 18.672], [2.446, 4.361, 20.646], [4.071, 6.865, 18.598], [9.456, 0.812, 24.293], [9.525, 1.858, 20.182], [4.207, 7.209, 23.87], [7.706, 0.487, 22.479], [5.949, 0.431, 19.102], [5.956, 4.623, 22.771], [7.722, 4.441, 18.754], [5.953, 1.835, 20.513], [5.917, 4.345, 20.572], [0.799, 6.926, 18.546], [2.456, 6.063, 24.295], [9.472, 7.09, 20.351], [5.956, -0.626, 22.769], [9.456, 6.063, 24.294], [5.956, -0.892, 20.65], [2.43, 7.102, 20.531], [4.204, 3.209, 22.288], [0.696, 8.273, 20.153], [7.706, 8.46, 22.283], [2.44, 5.705, 19.11], [4.205, 8.459, 22.286], [2.293, 0.232, 16.68], [2.454, 8.504, 24.243], [2.456, -0.626, 22.77], [0.707, 5.738, 22.48], [9.457, -0.625, 22.768], [5.956, 0.814, 24.294], [5.956, 3.255, 24.245], [4.257, -0.868, 18.672], [9.498, 4.358, 20.596], [7.706, 1.959, 23.87], [4.207, 0.487, 22.48], [0.741, 4.43, 18.657], [4.206, 5.736, 22.483], [7.704, 3.21, 22.286], [2.454, 3.254, 24.246], [7.706, 3.016, 20.144], [9.457, 4.624, 22.77], [7.712, 8.245, 20.174], [0.706, -0.763, 18.747], [7.661, -0.85, 18.691], [2.546, 0.366, 18.925], [4.213, 2.991, 20.144], [9.456, 3.253, 24.243], [2.495, -0.878, 20.584], [9.343, 0.344, 18.842], [5.957, 8.505, 24.242], [0.72, 3.024, 20.118], [9.494, 5.652, 18.897], [4.207, 1.959, 23.87], [8.15, -0.106, 14.444], [5.016, 6.085, 12.788], [9.269, 7.783, 14.706], [9.151, 5.777, 16.741], [7.654, 3.344, 16.089], [6.592, 8.488, 16.075], [0.823, 1.371, 16.154], [0.904, 1.783, 18.271], [9.648, 0.39, 16.786], [4.829, 0.362, 15.199], [5.966, 9.786, 13.191], [1.296, 5.058, 14.277], [2.33, 6.889, 12.788], [7.689, 7.028, 16.289], [1.23, 8.2, 15.824], [7.579, 1.64, 18.555], [6.769, 2.208, 13.867]]}, "run_times": ["melt and quench of 2 cells with the learned potential PET-MAD, 64 runs (161 atoms): 2,244 to 7,553 s each on 4 vCPUs (AMD EPYC, Intel Xeon).", "r²SCAN relaxation, 122 runs (161 atoms): 326 to 2,683 s each on 16 vCPUs (AMD EPYC, Intel Xeon).", "HSE06 single point, 2 runs (161 atoms): 611 to 837 s each on 16 vCPUs (AMD EPYC)."]}